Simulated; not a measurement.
{"formula": "La4RhSn2", "space_group": "P2_1/m", "property": "orbital make-up of the electronic states", "method": {"name": "r²SCAN, with Löwdin's projections of the states", "program": "our DFT code", "known_error": "In our tests on 61 crystals, our DFT code and VASP agreed within 0.05 eV on a centre and 1 point on a share nine times in ten, but another choice of orbitals often changes a share by 10 to 60% of itself, and typically moves a centre by 0.1 eV, or by 0.3 for an early metal's d and 0.7 for a metal's p."}, "notes": ["Our DFT code projects the states on free atoms' orbitals, made orthogonal by Löwdin's method, and our own script averages over energy, so counts and shares are approximate.", "A shell's centre is the mean energy of the middle 80% of its filled states, over all its element's atoms, and its marks are the means around their 10% and 90% points. Its count includes its share of the bonds, so a formally empty shell has one too.", "Energies are from the Fermi level, and states are counted down to −12 eV, or −17 for La 5d, Sn 5s and Sn 5p. A shell may have gaps between its marks, so its centre is a mean and needn't be a level. Weight in a distant band can pull a mark far out, and the centre too.", "Densities of states are of both spins, and are converged to about 5%, except beside narrow peaks and in dips. Those at the Fermi level are averaged over about 0.1 eV, so beside a steep edge they take in its tail.", "The rest of the states lies in shells that aren't named, such as most elements' outer s, or in no orbital, as between the atoms. Most metals' empty p shells aren't projected on, so their neighbours' counts and shares take in part of that weight.", "The d shell of La is wide enough to take in part of the neighbours' states, so its weight in the filled states and at the Fermi level can be too high.", "The f shell of La is empty in the free atom, so its count is mixed in from other states, and its weight in the filled states and at the Fermi level depends much on the projection.", "These states are calculated without spin–orbit coupling, which would split Sn 5p."], "caution": "The crystal's structure or ground state is in some doubt; see the notes after the results.", "structure": {"cell": {"a": 6.88, "b": 7.145, "c": 9.55, "beta": 105.7}, "sites": [["La", "2e", 0.1878, 0.25, 0.1009], ["La", "2e", 0.7488, 0.25, 0.6131], ["La", "4f", 0.2929, 0.0022, 0.747], ["Rh", "2e", 0.4765, 0.25, 0.3715], ["Sn", "2e", 0.1192, 0.25, 0.4345], ["Sn", "2e", 0.6868, 0.25, 0.9491]], "relaxed_in": "r²SCAN", "starting_structure": "a calculated one from the Alexandria database"}, "values": {"filled_shells": {"La 5d": {"electrons_per_atom": 2.0, "centre_eV": -1.74, "lower_mark_eV": -4.6, "upper_mark_eV": -0.4}, "La 4f": {"electrons_per_atom": 0.2, "centre_eV": -1.6, "lower_mark_eV": -3.4, "upper_mark_eV": -0.3}, "Rh 4d": {"electrons_per_atom": 8.2, "centre_eV": -2.91, "lower_mark_eV": -3.5, "upper_mark_eV": -1.9}, "Sn 5s": {"electrons_per_atom": 1.4, "centre_eV": -7.02, "lower_mark_eV": -7.5, "upper_mark_eV": -5.8}, "Sn 5p": {"electrons_per_atom": 3.0, "centre_eV": -1.59, "lower_mark_eV": -3.0, "upper_mark_eV": -0.6}}, "states_at_the_fermi_level_per_eV_per_atom": 0.43, "mean_states_per_eV_per_atom_in_ranges_from_the_fermi_level": {"−1.5 to 0 eV": 0.84, "−0.3 to 0 eV": 0.53, "0 to 0.3 eV": 0.48, "0 to 1.5 eV": 1.04}, "shares_at_the_fermi_level_percent": {"La 5d": 65, "Sn 5p": 11, "La 4f": 7, "Rh 4d": 5, "Sn 5s": 1, "the rest": 12}, "states_at_the_fermi_level_per_eV_per_atom_of_its_element": {"La 5d": 0.49, "La 4f": 0.054, "Rh 4d": 0.15, "Sn 5s": 0.009, "Sn 5p": 0.17}}, "ground_state": {"method": "r²SCAN", "program": "our DFT code", "energy_above_hull_meV_per_atom": 83, "magnetic_order": "ferromagnetic", "kind_of_order_is_decided_in_this_method": false}, "notes_on_the_results": {"notes": ["Within 1.5 eV of the Fermi level the density of states, per eV and atom and averaged over about 0.1 eV, is highest (1.42) at the upper end of that range. Within 1.5 eV of the Fermi level it is lowest (0.42) at +0.10 eV.", "The remaining notes are on the crystal's structure and ground state.", "The magnetic order is undecided, since the lowest states are too close to rank with confidence. DFT often gives a metal weak moments that the real one lacks, so this one's may not be real."]}, "run_times": {"this_property": ["Our DFT code, r²SCAN single point with density of states (14 atoms, 120 k-points, 630-point k-mesh for the density of states, spin-polarised): 4.5 min on 16 vCPUs (Intel Xeon)."]}}